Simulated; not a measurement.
{"formula": "SrAlTaO5", "space_group": "C2/c", "property": "orbital make-up of the electronic states", "method": {"name": "r²SCAN, with Löwdin's projections of the states", "program": "our DFT code", "known_error": "In our tests on 61 crystals, our DFT code and VASP agreed within 0.05 eV on a centre and 1 point on a share nine times in ten, but another choice of orbitals often changes a share by 10 to 60% of itself, and typically moves a centre by 0.1 eV, or by 0.3 for an early metal's d and 0.7 for a metal's p."}, "notes": ["Our DFT code projects the states on free atoms' orbitals, made orthogonal by Löwdin's method, and our own script averages over energy, so counts and shares are approximate.", "A shell's centre is the mean energy of the middle 80% of its filled states, over all its element's atoms, and its marks are the means around their 10% and 90% points. Its count includes its share of the bonds, so a formally empty shell has one too.", "What a shell has below the lowest energy that is counted, as in the 2s bands of N, O and F, is left out, so its count can be short.", "Energies are from the valence-band top, and states are counted down to −12 eV. A shell may have gaps between its marks, so its centre is a mean and needn't be a level. Weight in a distant band can pull a mark far out, and the centre too.", "The shares of the highest filled and the lowest empty state are means over any states that are degenerate with them. Those within 0.3 eV can differ, since a flatter band nearby can outweigh that state.", "The rest of the states lies in shells that aren't named, such as most elements' outer s, or in no orbital, as between the atoms. Most metals' empty p shells aren't projected on, so their neighbours' counts and shares take in part of that weight.", "The empty d shell of Sr is projected on for the shares, and not for the counts.", "The d shell of Sr is wide enough to take in part of the neighbours' states, so its weight in the filled states can be too high.", "These states are calculated without spin–orbit coupling, which would split Ta 5d.", "The remaining notes are on the crystal's structure and ground state.", "In a wide-gap oxide of Ti, V, Nb, Ta, Mo or W, the gap in r²SCAN is typically 0 to 15% below the measured edge of absorption, by our tests."], "values": {"filled_shells": {"Al 3p": {"electrons_per_atom": 0.7, "centre_eV": -3.0, "lower_mark_eV": -4.3, "upper_mark_eV": -1.2}, "Ta 5d": {"electrons_per_atom": 2.3, "centre_eV": -3.51, "lower_mark_eV": -5.0, "upper_mark_eV": -1.8}, "O 2p": {"electrons_per_atom": 5.1, "centre_eV": -2.0, "lower_mark_eV": -4.3, "upper_mark_eV": -0.5}}, "shares_within_0.3_eV_of_the_valence_band_top_percent": {"O 2p": 96, "Sr 4d": 1, "Ta 5d": 1, "the rest": 2}, "shares_within_0.3_eV_of_the_conduction_band_bottom_percent": {"Ta 5d": 78, "O 2p": 15, "Sr 4d": 2, "Al 3p": 2, "the rest": 3}, "shares_of_the_highest_filled_state_percent": {"O 2p": 97, "Sr 4d": 1, "Ta 5d": 1, "the rest": 1}, "shares_of_the_lowest_empty_state_percent": {"Ta 5d": 78, "O 2p": 14, "Sr 4d": 3, "the rest": 5}}, "structure": {"cell": {"a": 6.876, "b": 9.124, "c": 7.438, "beta": 114.41}, "sites": [["Sr", "4e", 0, 0.3315, 0.25], ["Al", "4e", 0, 0.6861, 0.25], ["Ta", "4a", 0, 0, 0], ["O", "4e", 0, 0.0642, 0.25], ["O", "8f", 0.0937, 0.2027, 0.6068], ["O", "8f", 0.1979, 0.4357, 0.9059]], "relaxed_in": "r²SCAN", "starting_structure": "a calculated one from the Alexandria database"}, "ground_state": {"method": "r²SCAN", "program": "our DFT code", "energy_above_hull_meV_per_atom": 9, "magnetic_order": "none"}, "run_times": {"this_property": ["Our DFT code, r²SCAN single point with density of states, 2 runs (16 atoms, 100 k-points, 968-point k-mesh for the density of states): 25 to 26 s each on 16 vCPUs (AMD EPYC).", "Of these, the runs added for the analysis of the shells (methods run: r²SCAN) used 6.7 vCPU-minutes.", "Of these, the runs added for the analysis of the band edges (methods run: r²SCAN) used 6.9 vCPU-minutes.", "A calculation may also rest on runs that weren't added for it."]}}